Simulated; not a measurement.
{"formula": "Ba6PS2I3", "space_group": "C2/m", "property": "Bader charges", "method": {"name": "r²SCAN+rVV10, with Bader's analysis of the density", "program": "our DFT code", "known_error": "In our tests on over 100 crystals, our DFT code's and VASP's mean charges of an element differed by 0.01 e in the median, and by about 0.3 e at most, in perchlorates, where our DFT code's match a calculation with all the electrons."}, "notes": ["A Bader charge is not an oxidation state: in a salt it's usually smaller, and in an alloy it also counts how the atoms share the space.", "Our own script averages the atoms' charges, and gives any maximum of the density on a bond between two like atoms of a non-metal or metalloid to those atoms.", "Electrons between the atoms, as in an electride, count as an atom's unless the density has a maximum there.", "The values leave out spin–orbit coupling."], "structure": {"cell": {"a": 8.013, "b": 13.884, "c": 8.516, "beta": 108.2}, "sites": [["Ba", "4i", 0.2628, 0, 0.7928], ["Ba", "8j", 0.2351, 0.1658, 0.2072], ["P", "2a", 0, 0, 0], ["S", "4g", 0, 0.3331, 0], ["I", "2d", 0, 0.5, 0.5], ["I", "4h", 0, 0.1667, 0.5]], "relaxed_in": "r²SCAN+rVV10", "starting_structure": "a calculated one from the Alexandria database"}, "values": {"mean_charges_e": {"Ba": 1.3, "P": -1.99, "S": -1.56, "I": -0.89}, "mean_basin_volumes_Å3": {"Ba": 29.9, "P": 42.8, "S": 37.4, "I": 51.1}}, "ground_state": {"method": "r²SCAN+rVV10", "program": "our DFT code", "energy_above_hull_meV_per_atom": 0, "magnetic_order": "none"}, "run_times": {"this_property": ["Our DFT code, r²SCAN+rVV10 single point with Bader charges (12 atoms, 200 k-points): 27 s on 16 vCPUs (Intel Xeon)."]}}